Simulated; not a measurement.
{"formula": "Ca4Mn3O3(BO3)3(CO3)", "space_group": "P6_3", "property": "effective masses", "method": {"name": "r²SCAN+U without spin–orbit coupling or phonons, as the bare bands' conductivity masses, averaged over each edge's carriers at 300 K", "program": "The DFT code and BoltzTraP2 26.3.1"}, "notes": ["A carrier's mass is the harmonic mean over directions.", "The distance to the next band is the least at one k-point, among the states within 0.1 eV of the edge.", "A density-of-states mass is that of one band with both spins which would hold as many carriers.", "The moments are held in their order, which a real crystal may have lost at 300 K. Another order, even of nearly the same energy, can halve or double a heavy mass.", "These masses can depend strongly on the U, and with the same U two codes differed by a quarter in one of our tests. Real carriers in such a crystal may hop as small polarons, which are left out.", "The remaining notes are on the crystal's structure and ground state.", "In our tests on oxides, the gap in r²SCAN with a U missed measured ones by 0.5 eV on average, and was about as often too wide as too narrow.", "r²SCAN+U can choose the wrong magnetic order, or give one to a crystal that really has none."], "caution": "Some of these results are doubtful; see the notes after them.", "values": {"electron_mass_mₑ": 3.9, "electron_masses_by_direction_mₑ": {"in the ab plane": 7.4, "along c": 2.0}, "electron_density_of_states_mass_mₑ": 5.1, "effective_density_of_conduction_states_at_300_K_per_cm3": 2.9e+20, "conduction_bottom_at": "H", "distance_to_the_next_conduction_band_of_its_spin_eV": 0.0, "distance_to_the_conduction_bottom_of_the_other_spin_eV": 1.19, "hole_mass_mₑ": 5.4, "hole_masses_by_direction_mₑ": {"in the ab plane": 20, "along c": 2.2}, "hole_density_of_states_mass_mₑ": 3.9, "effective_density_of_valence_states_at_300_K_per_cm3": 1.9e+20, "valence_top_at": "K", "distance_to_the_next_valence_band_of_its_spin_eV": 0.0, "distance_to_the_valence_top_of_the_other_spin_eV": 1.77}, "structure": {"cell": {"a": 10.61, "c": 5.897}, "sites": [["Ca", "2b", "1/3", "2/3", 0], ["Ca", "6c", 0.132, 0.3017, 0.0039], ["Mn", "6c", 0.0007, 0.5003, 0.7529], ["B", "6c", 0.2175, 0.4482, 0.5029], ["C", "2a", 0, 0, 0.1851], ["O", "6c", 0.0521, 0.1386, 0.6812], ["O", "6c", 0.0835, 0.6848, 0.5006], ["O", "6c", 0.0935, 0.6206, 0.0035], ["O", "6c", 0.1675, 0.4697, 0.2976], ["O", "6c", 0.1711, 0.4737, 0.7083]], "relaxed_in": "r²SCAN+U (U = 1.7 eV on Mn)", "starting_structure": "a calculated one from the Materials Project"}, "ground_state": {"method": "r²SCAN+U", "program": "dft", "energy_above_hull_meV_per_atom": 0, "magnetic_order": "ferromagnetic"}, "notes_on_the_results": {"notes": ["Two bands of one spin meet at the conduction bottom.", "The gap of these bands, 1.80 eV, is well under HSE06's, 3.34, but HSE06 can overstate the gaps of such compounds, so either may be the nearer."], "on_the_method": {"known_error": "We have no test on magnets or on bands as narrow as its electrons' and holes', whose masses depend strongly on the functional and the U, and whose real carriers often hop as small polarons."}}, "run_times": {"this_property": ["r²SCAN+U single point with band energies, 7 runs (52 atoms, 112 k-points, spin-polarised): from 77 s (bands at 16 k-points) to 8.0 min (bands at 160 k-points) on 16 vCPUs (AMD EPYC), summing to 31 min.", "BoltzTraP2, band interpolation and Boltzmann transport (52 atoms, 11 bands, 171 irreducible k-points): 5 s on 4 vCPUs (AMD EPYC).", "Together these used 8.3 vCPU-hours."]}}